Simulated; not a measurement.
{"material": "amorphous SiO₂/largely crystalline HfO₂ with an oxide layer of 75% La and 25% Ga", "family": "dipole layers between amorphous silica and largely crystalline hafnia", "design": {"dopant": "La", "codopant": "Ga", "share": 25}, "added_cations_1e14_per_cm2": {"Ga": 1.81, "La": 5.44}, "method": "Learned potentials made this structure. NEP89 quenched the two films, and PET-MAD relaxed them, and then, with every mass set to 25 u, melted the middle of the stack at 5000 K, held it at 3200 K for 4.5 ps, cooled it to 1400 K in 9 ps and then to 100 K, and relaxed it. r²SCAN at 500 eV (PAW, Γ point, dipole correction) then relaxed it for up to 12 steps, towards 0.12 eV/Å. Atoms tagged 0 stayed where the potentials put them, and those tagged 2 moved as one body. The undoped stacks' and crystalline oxides' values were calculated beforehand in the DFT code, with the same PAW files. A threshold shift is the vacuum step of a blank, which is the same stack with a layer of HfO₂, less this stack's.", "check_against_measurements": "This method missed its check: for six elements, differences between mean shifts were 0.32 V off, where 0.25 was allowed and predicting no change gives 0.44. That supports a large change's direction, and not its size. The other quantities are unchecked. No measured shift was compared for Ga.", "limits": "There is no silicon channel, gate metal or fixed charge, and the layer was put at the interface by hand. The potentials have no explicit long-range electrostatics. PET-MAD's energies favour large dipoles more than r²SCAN's do, so it probably exaggerates differences between layers. The slab's free faces can set its gap. The melt's height is fixed by an assumed volume for each oxide, which the added thickness mostly repeats.", "note": "This is one small glass. Its step scatters from glass to glass by 0.6 to 1.2 V, depending on the layer, so only the mean of many is a prediction. A state's shares are as the DFT code divides it among the atoms, and another division would give other shares.", "zero_of_the_shifts": "The blank only adds HfO₂ to HfO₂, which should shift nothing, yet its vacuum step lies 0.26 ± 0.05 V from that of the stack with no layer, for an unknown cause. So the zero of these shifts is unsure by about that much, and those from the blank were mostly more negative than the measured ones.", "threshold_shift_of_all_cells_V": {"mean": -0.557, "standard_error": 0.062, "cells": 128, "mean_from_the_stack_with_no_layer": -0.292}, "r2SCAN": {"vacuum_step_hafnia_less_silica_eV": -2.347, "slab_gap_eV": 3.194, "highest_filled_state_shares": {"O": 0.94, "Si": 0.04, "Hf": 0.0, "Ga": 0.0, "La": 0.02}, "lowest_empty_state_shares": {"O": 0.4, "Si": 0.0, "Hf": 0.48, "Ga": 0.0, "La": 0.13}, "threshold_shift_V": 0.763, "largest_force_left_eV_per_angstrom": 0.107, "dopants": {"Ga": {"effective_coordination_number": 3.89, "oxygen_bond_angstrom": 1.848, "share_of_its_oxygens_on_Si": 0.43, "share_of_its_oxygens_on_Hf": 0.43}, "La": {"effective_coordination_number": 5.25, "oxygen_bond_angstrom": 2.412, "share_of_its_oxygens_on_Si": 0.39, "share_of_its_oxygens_on_Hf": 0.64}}, "Si_O_Si_bridges": 41, "oxygens_on_one_Si": 14, "O_O_bonds": 0}, "structure_from_the_learned_potentials": {"cell_angstrom": [10.5, 10.5, 29.0], "elements": "O O Si O O O O Si O O O Si O O O Si O Si Si O O O O O O O Si O Si Si O O O Si O O Si O Si O Si O O O O Si O O Si O Si O O O O Si O O Si O O Si Si O O Si Si O Si Si O O O Hf O Hf O Hf Hf Hf Hf Hf O O O O O Hf O O O O O O O Hf O Hf O Hf O Hf O O Hf O Hf O Hf O O O Hf O O O O Hf O O O O O Hf O Hf Hf O O O Hf O Hf O O O O Hf O Hf O O O O Ga O O La O O La La La La Ga O O O O O O La O O", "tags": "01110110011110011111010011011001010100000110011000001100011110110000110111122212122222121112121122212221112212111122212212121121121111112222212111111111111111111111", "positions_angstrom": [[8.967, 6.445, 8.075], [7.897, 3.149, 11.398], [3.701, 10.479, 12.641], [5.113, 6.618, 9.734], [9.405, 0.626, 7.961], [8.084, 5.832, 12.284], [9.316, 4.943, 10.231], [9.169, 3.607, 6.206], [5.308, 5.463, 5.247], [0.084, 9.48, 16.123], [7.282, 0.917, 12.628], [7.585, 7.324, 11.757], [3.281, 7.022, 11.539], [7.286, 8.563, 7.839], [1.901, 3.538, 7.488], [1.363, 6.106, 14.89], [0.716, 0.276, 9.824], [2.009, 4.31, 8.901], [1.776, 9.977, 10.687], [2.865, 9.476, 9.602], [4.008, 9.13, 7.328], [3.605, 4.731, 9.042], [6.119, 5.39, 7.68], [0.86, 5.498, 8.748], [4.423, 2.376, 11.043], [8.955, 0.665, 10.658], [3.455, 10.267, 8.323], [1.462, 6.865, 13.442], [2.291, 7.876, 12.473], [6.698, 5.622, 6.128], [3.082, 10.198, 5.166], [1.238, 8.674, 11.515], [2.336, 0.606, 7.499], [7.698, 1.554, 11.209], [7.866, 4.524, 5.781], [2.89, 10.165, 16.301], [9.377, 0.523, 6.334], [7.292, 7.122, 5.772], [1.704, 3.716, 5.885], [3.676, 7.601, 5.032], [1.979, 0.696, 5.904], [3.228, 8.99, 13.223], [5.982, 7.378, 12.096], [3.804, 6.419, 7.212], [4.608, 0.813, 8.846], [1.423, 10.044, 16.909], [4.832, 10.347, 11.46], [8.884, 2.026, 5.882], [8.414, 7.812, 8.749], [9.402, 3.874, 7.791], [4.685, 5.792, 8.403], [0.396, 0.261, 5.757], [9.906, 3.955, 12.77], [1.644, 3.507, 10.212], [2.661, 4.949, 5.322], [9.754, 5.168, 8.696], [0.123, 4.007, 5.524], [2.381, 0.492, 11.798], [9.712, 10.488, 9.39], [4.838, 5.059, 12.068], [7.797, 7.49, 10.205], [7.172, 8.71, 6.205], [8.816, 4.446, 11.678], [6.625, 1.292, 10.072], [8.358, 9.813, 5.836], [4.127, 9.036, 5.711], [3.829, 6.07, 5.629], [2.122, 2.226, 5.329], [4.801, 6.457, 11.342], [5.058, 1.1, 10.382], [5.762, 9.239, 5.539], [9.562, 8.885, 9.145], [10.204, 2.739, 15.504], [7.287, 8.179, 18.238], [8.44, 10.184, 17.796], [3.865, 9.41, 22.433], [0.363, 5.529, 23.913], [2.112, 1.574, 23.536], [1.98, 5.217, 19.598], [7.36, 4.166, 22.443], [4.388, 2.905, 18.562], [2.113, 6.826, 23.541], [9.103, 5.577, 21.961], [7.365, 7.974, 23.968], [9.1, 0.326, 21.95], [0.362, 7.972, 23.964], [5.963, 4.16, 18.322], [0.362, 4.163, 22.438], [5.401, 8.304, 15.469], [1.746, 7.241, 16.0], [7.511, 6.814, 19.838], [5.615, 8.296, 22.152], [8.301, 7.428, 16.622], [2.112, 5.576, 21.958], [3.637, 1.286, 19.519], [9.035, 4.275, 16.188], [7.36, 2.721, 23.966], [7.362, 9.412, 22.433], [9.109, 3.05, 22.149], [7.77, 2.946, 18.836], [9.112, 8.296, 22.149], [0.361, 9.411, 22.435], [7.357, 0.279, 23.907], [0.347, 4.191, 20.32], [9.418, 5.989, 19.786], [3.754, 9.262, 20.34], [9.108, 1.576, 23.535], [5.611, 3.05, 22.152], [1.953, 8.309, 19.946], [5.614, 5.578, 21.96], [5.708, 6.869, 18.149], [0.504, 5.97, 18.202], [9.215, 0.754, 16.152], [7.434, 4.3, 20.372], [3.864, 0.276, 23.906], [2.114, 3.047, 22.146], [0.363, 2.72, 23.959], [9.086, 10.225, 19.679], [5.61, 0.327, 21.948], [3.863, 7.971, 23.964], [9.278, 1.701, 19.495], [2.113, 8.297, 22.149], [5.608, 9.553, 18.042], [5.614, 6.825, 23.546], [1.71, 2.379, 13.628], [5.293, 0.027, 19.757], [5.61, 1.572, 23.536], [4.388, 2.224, 16.73], [8.14, 2.384, 16.896], [0.354, 0.279, 23.906], [5.862, 5.574, 19.725], [2.366, 3.553, 18.383], [10.362, 7.48, 17.004], [7.71, 10.285, 15.208], [10.281, 5.875, 15.442], [6.163, 1.749, 19.191], [7.359, 5.53, 23.923], [9.111, 6.827, 23.545], [3.859, 2.719, 23.966], [3.863, 4.163, 22.44], [2.11, 0.324, 21.953], [0.834, 0.971, 17.455], [3.862, 5.529, 23.915], [0.649, 6.899, 20.473], [10.422, 2.406, 13.596], [3.98, 4.438, 20.204], [9.751, 0.713, 13.999], [3.843, 7.835, 16.992], [1.54, 8.843, 18.042], [0.486, 9.818, 20.304], [6.966, 6.889, 14.682], [5.381, 0.255, 15.669], [2.282, 2.601, 15.758], [2.974, 3.655, 12.004], [8.298, 10.179, 13.423], [7.493, 4.806, 15.265], [8.804, 4.66, 18.175], [4.143, 0.888, 13.884], [8.212, 8.39, 12.851], [7.245, 9.57, 20.208], [2.283, 4.814, 14.974], [1.322, 1.788, 19.826], [9.384, 8.024, 18.847], [3.084, 6.842, 19.162]]}, "structure_after_r2SCAN": {"cell_angstrom": [10.5, 10.5, 29.0], "elements": "O O Si O O O O Si O O O Si O O O Si O Si Si O O O O O O O Si O Si Si O O O Si O O Si O Si O Si O O O O Si O O Si O Si O O O O Si O O Si O O Si Si O O Si Si O Si Si O O O Hf O Hf O Hf Hf Hf Hf Hf O O O O O Hf O O O O O O O Hf O Hf O Hf O Hf O O Hf O Hf O Hf O O O Hf O O O O Hf O O O O O Hf O Hf Hf O O O Hf O Hf O O O O Hf O Hf O O O O Ga O O La O O La La La La Ga O O O O O O La O O", "tags": "01110110011110011111010011011001010100000110011000001100011110110000110111122212122222121112121122212221112212111122212212121121121111112222212111111111111111111111", "positions_angstrom": [[8.967, 6.445, 8.075], [7.898, 3.131, 11.42], [3.749, 10.37, 12.629], [5.139, 6.684, 9.682], [9.405, 0.626, 7.961], [8.184, 5.81, 12.301], [9.338, 4.905, 10.232], [9.169, 3.607, 6.206], [5.308, 5.463, 5.247], [0.443, 9.361, 16.042], [7.385, 0.868, 12.674], [7.676, 7.294, 11.737], [3.409, 6.8, 11.605], [7.286, 8.563, 7.839], [1.901, 3.538, 7.488], [1.666, 5.95, 14.875], [0.737, 0.164, 9.865], [1.998, 4.309, 8.896], [1.809, 9.84, 10.689], [2.904, 9.423, 9.587], [4.008, 9.13, 7.328], [3.598, 4.751, 9.072], [6.119, 5.39, 7.68], [0.86, 5.498, 8.748], [4.403, 2.266, 11.11], [8.996, 0.684, 10.66], [3.455, 10.267, 8.323], [1.598, 6.719, 13.436], [2.413, 7.734, 12.459], [6.698, 5.622, 6.128], [3.082, 10.198, 5.166], [1.347, 8.48, 11.478], [2.336, 0.606, 7.499], [7.722, 1.536, 11.235], [7.866, 4.524, 5.781], [3.251, 10.012, 16.256], [9.377, 0.523, 6.334], [7.292, 7.122, 5.772], [1.704, 3.716, 5.885], [3.676, 7.601, 5.032], [1.979, 0.696, 5.904], [3.34, 8.854, 13.201], [6.083, 7.381, 12.092], [3.804, 6.419, 7.212], [4.608, 0.813, 8.846], [1.775, 9.912, 16.848], [4.876, 10.26, 11.446], [8.884, 2.026, 5.882], [8.414, 7.812, 8.749], [9.402, 3.874, 7.791], [4.685, 5.792, 8.403], [0.396, 0.261, 5.757], [9.956, 3.874, 12.759], [1.654, 3.499, 10.207], [2.661, 4.949, 5.322], [9.754, 5.168, 8.696], [0.123, 4.007, 5.524], [2.39, 0.316, 11.841], [9.731, 10.482, 9.386], [5.173, 4.968, 11.86], [7.808, 7.415, 10.182], [7.172, 8.71, 6.205], [8.864, 4.397, 11.68], [6.642, 1.254, 10.112], [8.358, 9.813, 5.836], [4.127, 9.036, 5.711], [3.829, 6.07, 5.629], [2.122, 2.226, 5.329], [4.978, 6.423, 11.29], [5.073, 1.04, 10.39], [5.762, 9.239, 5.539], [9.546, 8.883, 9.168], [10.531, 2.564, 15.403], [7.642, 8.069, 18.184], [8.815, 10.068, 17.725], [4.246, 9.285, 22.366], [0.744, 5.404, 23.846], [2.493, 1.449, 23.469], [2.356, 5.087, 19.522], [7.741, 4.041, 22.376], [4.756, 2.78, 18.44], [2.494, 6.701, 23.474], [9.484, 5.451, 21.894], [7.746, 7.849, 23.901], [9.482, 0.2, 21.883], [0.744, 7.847, 23.897], [6.332, 4.045, 18.233], [0.743, 4.038, 22.371], [5.74, 8.212, 15.401], [2.089, 7.085, 15.967], [7.884, 6.672, 19.754], [5.996, 8.171, 22.085], [8.661, 7.337, 16.577], [2.492, 5.45, 21.891], [4.004, 1.164, 19.416], [9.361, 4.092, 16.123], [7.741, 2.596, 23.898], [7.743, 9.287, 22.366], [9.49, 2.925, 22.082], [8.151, 2.803, 18.777], [9.493, 8.171, 22.082], [0.742, 9.286, 22.368], [7.738, 0.154, 23.84], [0.727, 4.061, 20.259], [9.791, 5.852, 19.73], [4.134, 9.135, 20.276], [9.489, 1.45, 23.468], [5.992, 2.924, 22.085], [2.319, 8.178, 19.889], [5.995, 5.453, 21.892], [6.062, 6.763, 18.087], [0.868, 5.869, 18.181], [9.555, 0.612, 16.046], [7.81, 4.164, 20.305], [4.245, 0.151, 23.839], [2.495, 2.921, 22.079], [0.744, 2.594, 23.892], [9.462, 10.081, 19.601], [5.991, 0.201, 21.881], [4.244, 7.846, 23.896], [9.651, 1.564, 19.43], [2.494, 8.171, 22.082], [5.974, 9.458, 17.966], [5.995, 6.7, 23.479], [1.924, 2.412, 13.415], [5.654, -0.08, 19.674], [5.991, 1.447, 23.469], [4.754, 2.093, 16.618], [8.484, 2.238, 16.838], [0.735, 0.154, 23.839], [6.229, 5.438, 19.637], [2.747, 3.44, 18.311], [10.718, 7.364, 16.974], [8.039, 10.166, 15.141], [10.611, 5.701, 15.466], [6.52, 1.65, 19.134], [7.74, 5.404, 23.856], [9.492, 6.701, 23.478], [4.24, 2.593, 23.898], [4.244, 4.038, 22.373], [2.49, 0.198, 21.886], [1.217, 0.852, 17.378], [4.243, 5.403, 23.848], [1.007, 6.787, 20.443], [10.644, 2.334, 13.454], [4.366, 4.315, 20.14], [10.016, 0.621, 13.849], [4.195, 7.752, 16.94], [1.878, 8.716, 17.986], [0.862, 9.697, 20.243], [7.344, 6.78, 14.669], [5.706, 0.147, 15.516], [2.661, 2.39, 15.496], [3.119, 3.835, 11.878], [8.533, 10.136, 13.314], [7.815, 4.685, 15.244], [9.196, 4.506, 18.11], [4.191, 0.764, 13.898], [8.378, 8.355, 12.774], [7.613, 9.448, 20.138], [2.629, 4.686, 14.894], [1.694, 1.678, 19.709], [9.748, 7.925, 18.8], [3.438, 6.718, 19.098]]}, "run_times": ["melt and quench of 2 cells with the learned potential PET-MAD, 64 runs (164 atoms): 2,234 to 7,259 s each on 4 vCPUs (AMD EPYC, Intel Xeon).", "r²SCAN relaxation, 128 runs (164 atoms): 120 to 1,363 s each on 16 vCPUs (AMD EPYC, Intel Xeon).", "HSE06 single point, 4 runs (164 atoms): 431 to 812 s each on 16 vCPUs (AMD EPYC, Intel Xeon)."]}